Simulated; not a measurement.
{"formula": "Zr2Ru3Bi2", "space_group": "R3m", "property": "effective masses", "method": {"name": "r²SCAN without spin–orbit coupling or phonons, as the bare bands' conductivity masses, averaged over each edge's carriers at 300 K", "program": "The DFT code and BoltzTraP2 26.3.1", "known_error": "We have no test on the edges of a gap that may lie between d levels, whose masses depend strongly on the functional."}, "notes": ["A carrier's mass is the harmonic mean over directions.", "The distance to the next band is the least at one k-point, among the states within 0.1 eV of the edge.", "The remaining notes are on the crystal's structure and ground state.", "Without spin–orbit coupling, the gap in r²SCAN of a compound of Pb, Bi or Po can be far wider than the real one, as it is in PbTe and Bi₂Te₃."], "caution": "Some of these results are doubtful; see the notes after them.", "values": {"electron_mass_mₑ": 0.55, "electron_masses_by_direction_mₑ": {"in the ab plane": 0.6, "along c": 0.46}, "electron_density_of_states_mass_mₑ": 1.1, "effective_density_of_conduction_states_at_300_K_per_cm3": 2.8e+19, "conduction_bottom_at": "Γ", "distance_to_the_next_conduction_band_eV": 0.26, "hole_mass_mₑ": 0.36, "hole_masses_by_direction_mₑ": {"in the ab plane": 0.48, "along c": 0.24}, "hole_density_of_states_mass_mₑ": 0.64, "effective_density_of_valence_states_at_300_K_per_cm3": 1.3e+19, "valence_top_at": "Γ", "distance_to_the_next_valence_band_eV": 0.0}, "structure": {"cell": {"a": 4.583, "c": 22.302}, "sites": [["Zr", "3a", 0, 0, 0], ["Zr", "3a", 0, 0, 0.4941], ["Ru", "3a", 0, 0, 0.1258], ["Ru", "3a", 0, 0, 0.619], ["Ru", "3a", 0, 0, 0.8737], ["Bi", "3a", 0, 0, 0.253], ["Bi", "3a", 0, 0, 0.7439]], "relaxed_in": "r²SCAN", "starting_structure": "a calculated one from the Open Quantum Materials Database"}, "ground_state": {"method": "r²SCAN", "program": "dft", "energy_above_hull_meV_per_atom": 31, "magnetic_order": "none"}, "notes_on_the_results": {"notes": ["The gap of these bands, 0.38 eV, is well under HSE06's with spin–orbit coupling, 0.64, but HSE06 can overstate the gaps of such compounds, so either may be the nearer."]}, "run_times": {"this_property": ["r²SCAN single point with band energies (7 atoms, 196 k-points, bands at 58 k-points): 16 s on 4 vCPUs (AMD EPYC).", "r²SCAN single point with band energies, 5 runs (7 atoms, 196 k-points): from 9 s (bands at 253 k-points) to 17 s (bands at 320 k-points) on 16 vCPUs (AMD EPYC), summing to 70 s.", "BoltzTraP2, band interpolation and Boltzmann transport (7 atoms, 6 bands, 822 irreducible k-points): 44 s on 4 vCPUs (AMD EPYC).", "Together these used 23 vCPU-minutes."]}}